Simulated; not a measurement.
{"formula": "Tl4OBrCl", "space_group": "P2_1/m", "property": "orbital make-up of the electronic states", "method": {"name": "r²SCAN+rVV10, with Löwdin's projections of the states", "program": "our DFT code", "known_error": "In our tests on 61 crystals, our DFT code and VASP agreed within 0.05 eV on a centre and 1 point on a share nine times in ten, but another choice of orbitals often changes a share by 10 to 60% of itself, and typically moves a centre by 0.1 eV, or by 0.3 for an early metal's d and 0.7 for a metal's p."}, "notes": ["Our DFT code projects the states on free atoms' orbitals, made orthogonal by Löwdin's method, and our own script averages over energy, so counts and shares are approximate.", "A shell's centre is the mean energy of the middle 80% of its filled states, over all its element's atoms, and its marks are the means around their 10% and 90% points. Its count includes its share of the bonds, so a formally empty shell has one too.", "What a shell has below the lowest energy that is counted, as in the 2s bands of N, O and F, is left out, so its count can be short.", "Energies are from the valence-band top, and states are counted down to −12 eV, or −17 for Tl 6s. A shell may have gaps between its marks, so its centre is a mean and needn't be a level. Weight in a distant band can pull a mark far out, and the centre too.", "The shares of the highest filled and the lowest empty state are means over any states that are degenerate with them. Those within 0.3 eV can differ, since a flatter band nearby can outweigh that state.", "The rest of the states lies in shells that aren't named, such as most elements' outer s, or in no orbital, as between the atoms.", "These states are calculated without spin–orbit coupling, which would split Br 4p and Tl 6p.", "The remaining notes are on the crystal's structure and ground state.", "The gap in r²SCAN+rVV10 is typically 20 to 30% too narrow, by our tests.", "With spin–orbit coupling a gap in r²SCAN+rVV10 is usually too narrow, so it needn't be nearer the real one than the gap without."], "values": {"filled_shells": {"Tl 6s": {"electrons_per_atom": 1.7, "centre_eV": -3.75, "lower_mark_eV": -5.7, "upper_mark_eV": -0.4}, "Tl 6p": {"electrons_per_atom": 0.8, "centre_eV": -2.59, "lower_mark_eV": -5.5, "upper_mark_eV": -0.5}, "O 2p": {"electrons_per_atom": 4.9, "centre_eV": -1.89, "lower_mark_eV": -5.4, "upper_mark_eV": -0.3}, "Br 4p": {"electrons_per_atom": 5.3, "centre_eV": -2.04, "lower_mark_eV": -3.9, "upper_mark_eV": -0.9}, "Cl 3p": {"electrons_per_atom": 5.4, "centre_eV": -2.44, "lower_mark_eV": -4.2, "upper_mark_eV": -1.3}}, "shares_within_0.3_eV_of_the_valence_band_top_percent": {"Tl 6s": 35, "O 2p": 35, "Tl 6p": 11, "Br 4p": 10, "Cl 3p": 7, "the rest": 2}, "shares_within_0.3_eV_of_the_conduction_band_bottom_percent": {"Tl 6p": 78, "O 2p": 4, "Tl 6s": 3, "Br 4p": 3, "Cl 3p": 2, "the rest": 10}, "shares_of_the_highest_filled_state_percent": {"Tl 6s": 43, "O 2p": 29, "Tl 6p": 11, "Br 4p": 10, "Cl 3p": 7, "the rest": 1}, "shares_of_the_lowest_empty_state_percent": {"Tl 6p": 80, "O 2p": 4, "Tl 6s": 2, "Br 4p": 1, "Cl 3p": 1, "the rest": 11}}, "structure": {"cell": {"a": 7.608, "b": 6.889, "c": 8.133, "beta": 105.51}, "sites": [["Tl", "2e", 0.1121, 0.25, 0.3896], ["Tl", "2e", 0.1469, 0.25, 0.8894], ["Tl", "4f", 0.4928, 0.003, 0.286], ["O", "2e", 0.2978, 0.25, 0.6744], ["Br", "2e", 0.6959, 0.25, 0.0493], ["Cl", "2e", 0.8155, 0.25, 0.5754]], "relaxed_in": "r²SCAN+rVV10", "starting_structure": "a calculated one from the Alexandria database"}, "ground_state": {"method": "r²SCAN+rVV10", "program": "our DFT code", "energy_above_hull_meV_per_atom": 36, "magnetic_order": "none"}, "run_times": {"this_property": ["Our DFT code, r²SCAN+rVV10 single point with density of states (14 atoms, 4×4×4 k-mesh, 448-point k-mesh for the density of states): 22 s on 16 vCPUs (AMD EPYC)."]}}